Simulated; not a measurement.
{"formula": "Sc6MgZn5", "space_group": "Immm", "property": "plasma frequency and Fermi velocity", "method": {"name": "r²SCAN", "program": "The DFT code and BoltzTraP2 26.3.1", "known_error": "In our tests on 28 metals, its plasma frequencies missed the measured ones by 13% in the median and were mostly too high, most of all in the magnets Fe and FeSn, at 1.7 and 2.6 times the measured."}, "notes": ["BoltzTraP2 interpolated the bands from 8410 irreducible k-points. The sums over the Fermi surface are at 300 K, without spin–orbit coupling. The plasma frequency is Drude's, unscreened. All electrons are taken to have one mean free path λ, which isn't calculated. Correlations that make electrons heavier are left out."], "structure": {"cell": {"a": 4.761, "b": 6.742, "c": 14.308}, "sites": [["Sc", "4g", 0, 0.263, 0], ["Sc", "8l", 0, 0.244, 0.3283], ["Mg", "2b", 0, 0.5, 0.5], ["Zn", "2c", 0.5, 0.5, 0], ["Zn", "4i", 0, 0, 0.1566], ["Zn", "4j", 0.5, 0, 0.3343]], "relaxed_in": "r²SCAN", "starting_structure": "a calculated one from the Alexandria database"}, "values": {"plasma_frequency_eV": 3.42, "rms_fermi_velocity_1e5_m_per_s": 3.42, "resistivity_times_mean_free_path_1e-16_ohm_m2": 15.5, "lowest_plasma_frequency_eV": 3.23, "highest_plasma_frequency_eV": 3.55, "resistivity_times_mean_free_path_along_best_axis_1e-16_ohm_m2": 14.7, "resistivity_times_mean_free_path_along_worst_axis_1e-16_ohm_m2": 17.4}, "ground_state": {"method": "r²SCAN", "program": "dft", "energy_above_hull_meV_per_atom": 12, "magnetic_order": "none"}, "notes_on_the_results": {"notes": ["The plasma frequency is 3.55 eV along c, 3.47 along b and 3.23 along a, with a root mean square of 3.42. On their own k-mesh, these sums have 0.73 states per eV and atom at the Fermi level.", "The resistivity times λ is 14.7 × 10⁻¹⁶ Ω m² along b, 14.9 along c and 17.4 along a, with a harmonic mean of 15.5."]}, "run_times": {"this_property": ["r²SCAN single point with band energies, 15 runs (12 atoms, 192 k-points): from 9 s (bands at 65 k-points) to 72 s (bands at 2,102 k-points) on 16 vCPUs (AMD EPYC), summing to 9.1 min.", "BoltzTraP2, band interpolation and Boltzmann transport, 5 runs (12 atoms): from 3 s (7 bands, 65 irreducible k-points) to 55 s (9 bands, 2,800 irreducible k-points) on 4 vCPUs (AMD EPYC), summing to 75 s.", "BoltzTraP2, band interpolation and Boltzmann transport (12 atoms, 9 bands, 8,410 irreducible k-points): 5.1 min on 32 vCPUs (AMD EPYC).", "Together these used 5.3 vCPU-hours."]}}